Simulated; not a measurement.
{"formula": "CaZn2", "space_group": "Imma", "property": "a first look at the mean thermal expansion and, from orthorhombic up, each axis's", "method": {"name": "quasi-harmonic phonons in a learned potential, starting from the crystal as relaxed in r²SCAN", "program": "the learned potential PET-OMAD", "settings": {"potential": "PET-OMAD"}, "run_in": "PET-OMAD", "by_quantity": ["Grüneisen parameter: PET-OMAD, quasi-harmonic to first order, on a structure that the potential relaxed and DFT didn't, at 300 K", "heat capacity: PET-OMAD, quasi-harmonic to first order, at constant pressure, on a structure that the potential relaxed and DFT didn't, at 300 K", "linear thermal expansion: PET-OMAD, quasi-harmonic to first order, on a structure that the potential relaxed and DFT didn't, at 300 K; a mean over directions"], "in_general": "The potential, not DFT, relaxes the crystal, whose phonons are calculated with it pulled and pushed. Grüneisen's relation gives the expansion, at the volume of 0 K. A potential's phonons can change erratically with strain. Which axis expands most is often wrong. The potential gives the forces and stresses. Our own scripts relax the crystal and take its compliance and force constants by finite differences, phonopy interpolates those, and the scripts sum over the modes.", "caveats": ["In our test PET-OMAD ranked the axes rightly for only 11 of 22 crystals. It leaves out electrons, spins, defects, melting and other changes of phase, and any anharmonicity beyond the modes' shift with strain.", "This first-order formula was chosen here over the full quasi-harmonic one because it matched measured expansions better, and this crystal may have been among those compared."]}, "caution": "Some of these results are doubtful; see the notes after them.", "structure": {"cell": {"a": 4.536, "b": 7.329, "c": 7.44}, "sites": [["Ca", "4e", 0, 0.25, 0.0516], ["Zn", "8h", 0, 0.0636, 0.6636]], "relaxed_in": "r²SCAN", "starting_structure": "a calculated one from the Materials Project"}, "values": {"mean_linear_thermal_expansion_at_300_K_by_a_learned_potential_in_10⁻⁶/K": 24.3, "mean_linear_thermal_expansion_from_300_to_1000_K_by_a_learned_potential_in_10⁻⁶/K": null, "mean_Grüneisen_parameter_at_300_K_by_a_learned_potential": 1.55, "thermal_pressure_coefficient_at_300_K_by_a_learned_potential_in_MPa/K": 3.08, "Reuss_bulk_modulus_at_300_K_by_a_learned_potential_in_GPa": null, "heat_capacity_at_constant_pressure_at_300_K_by_a_learned_potential_in_J/(K·mol_of_atoms)": 24.9, "thermal_expansion_along_a_at_300_K_by_a_learned_potential_in_10⁻⁶/K": 1.5, "thermal_expansion_along_b_at_300_K_by_a_learned_potential_in_10⁻⁶/K": 18.5, "thermal_expansion_along_c_at_300_K_by_a_learned_potential_in_10⁻⁶/K": 53.0}, "notes_on_the_results": {"notes": ["Thermal expansion, quasi-harmonic to first order, in the learned potential PET-OMAD, which learned PBEsol. The potential itself relaxed the crystal, to 20.01 Å³ per atom, and every value here is for that structure, which DFT didn't relax. The phonons are on a dense mesh, with the crystal pulled and pushed a little. The axes are those of its cell in Imma, with a = 4.50, b = 7.23 and c = 7.37 Å. The values along them are very unsure: the length of our pulls alone can part two equivalent directions by 10 × 10⁻⁶/K, as it did when hcp Zr was treated as orthorhombic. In our test PET-OMAD ranked the axes rightly for only 11 of 22 crystals. It leaves out electrons, spins, defects, melting and other changes of phase, and any anharmonicity beyond the modes' shift with strain.", "At 300 K the mean linear coefficient is 24.3 × 10⁻⁶/K: 1.5 along a, 18.5 along b and 53.0 along c. The mean coefficient is 18.6 at 100 K and 23.3 at 200 K. By 400 K its length along an axis has changed by over 1.7%, beyond which this first-order theory isn't trusted. At face value, and if the crystal stays solid, it gives an average of 25.0 from 300 to 1000 K, which isn't counted as a result. The modes and the stiffness are kept as at 0 K, so a real crystal's coefficient usually rises further when hot.", "At 300 K the coefficient is the mean Grüneisen parameter, 1.55, times the heat capacity, 1.98 J/(K cm³), over three times the bulk modulus, 42.1 GPa by Reuss's bound, all at the volume that zero-point motion gives at 0 K. The first two multiply to the thermal pressure coefficient, by which the pressure rises at fixed volume: 3.08 MPa/K.", "The lowest third of the modes, at 82 cm⁻¹ on average and with 85% of their kinetic energy on Zn, have a Grüneisen parameter of 1.31, and add 7.0 × 10⁻⁶/K to the mean coefficient. For the middle third (130 cm⁻¹, 72% on Zn) those are 1.71 and 9.0, and for the highest (176 cm⁻¹, 57% on Ca) 1.63 and 8.3.", "If the cell were held, the thermal pressure would grow by 2.38 along a, 2.88 along b and 3.75 along c, in MPa/K. The compliances that turn that into strain, at the volume of 0 K, are S₁₁ = 14.0, S₂₂ = 16.4, S₃₃ = 26.7, S₁₂ = 1.29, S₁₃ = −9.45 and S₂₃ = −8.52 per TPa.", "Zero-point motion changes the static crystal's volume by +0.69%, and warming to 300 K by a further +1.64%. The bulk modulus, 46.3 GPa in the static crystal, changes far more steeply with that than a crystal's usually does. So the 31.1 GPa that it comes to when warm isn't counted as a result, and the coefficients, which are divided by it, are less sure. The heat capacity at 300 K is 24.1 J/(K·mol of atoms) at constant volume, and 24.9 at constant pressure."], "on_the_method": {"caveats": ["The phonons are on a dense mesh, with the crystal pulled and pushed a little. The axes are those of its cell in Imma, with a = 4.50, b = 7.23 and c = 7.37 Å. The values along them are very unsure: the length of our pulls alone can part two equivalent directions by 10 × 10⁻⁶/K, as it did when hcp Zr was treated as orthorhombic."]}}, "run_times": {"this_calculation": ["The learned potential PET-OMAD, relaxation (6 atoms): 8 s on 4 vCPUs (Intel Xeon).", "The learned potential PET-OMAD, relaxation, and quasi-harmonic phonons in supercells (6-atom unit cell): 76 s on 4 vCPUs (Intel Xeon).", "Together these used 5.6 vCPU-minutes."]}}